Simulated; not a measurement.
{"formula": "Sr3Pd2Sn4", "space_group": "C2/m", "property": "surface energy and work function", "of": {"face": "(0 0 1)", "termination": "Sr, with Sn at 0.17 Å beneath it as cut"}, "method": {"name": "r²SCAN on a slab", "program": "dft", "known_error": "In our r²SCAN tests, work functions were 0.2 eV too low on average and up to 0.7 (37 faces of 16 crystals), and five elements' mean surface energies within 21% of measurement; compounds' are untested."}, "notes": ["The surface stress is rough: in our test on one face of a metal, it went from 0.8 to 1.9 N/m with the mesh and the thickness.", "The cut breaks 14.3 Sr–Sn (3.53 Å), 7.1 Sr–Pd (3.16 Å), 3.6 Sn–Sn (3.04 Å) and 3.6 Sr–Sr (3.95 Å) bonds per nm², for the two new faces together.", "The slab is bare and stoichiometric. A learned potential (PET-OMat) chose its cut and starting positions, from which r²SCAN relaxed it. A reconstruction may have been missed, and no other thickness was tried.", "The values leave out spin–orbit coupling."], "structure": {"cell": {"a": 11.629, "b": 4.819, "c": 9.379, "beta": 111.91}, "sites": [["Sr", "2a", 0, 0, 0], ["Sr", "4i", 0.3217, 0, 0.3696], ["Pd", "4i", 0.4043, 0, 0.7315], ["Sn", "4i", 0.0216, 0, 0.35], ["Sn", "4i", 0.2598, 0, 0.9031]], "relaxed_in": "r²SCAN", "starting_structure": "a calculated one from the Alexandria database", "slab": {"atoms": 18, "thickness_A": 17.4, "surface_cell": {"a": 4.82, "b": 6.29, "gamma": 112.5}}}, "values": {"surface_energy_J_per_m2": 0.62, "work_function_eV": 3.01, "tensile_surface_stress_averaged_over_directions_N_per_m": 1.9, "outer_atoms_move_out_from_slab_middle_A": {"Sr": 0.14}}, "ground_state": {"method": "r²SCAN", "program": "dft", "energy_above_hull_meV_per_atom": 37, "magnetic_order": "none"}, "notes_on_the_results": {"notes": ["Another cut of this face gives 0.63 J/m², as the mean of its two sides."]}, "run_times": {"this_property": ["The learned potential PET-OMat, first guess at the structure, which DFT may not use (9 atoms): 12 s on 4 vCPUs (Intel Xeon).", "The learned potential PET-OMat, screening and relaxations of candidate slabs, 3 runs (at most 112 atoms): from 47 s (1 face) to 5.4 min (15 faces) on 16 vCPUs (AMD EPYC), summing to 7.7 min.", "r²SCAN relaxation in a fixed cell, 5 runs (cell with vacuum): from 26 s (18 atoms, 64 k-points, 5 steps) to 90 s (54 atoms, 16 k-points, 7 steps) on 16 vCPUs, summing to 5.0 min.", "r²SCAN single point, 9 runs: from 24 s (18 atoms, 144 k-points, cell with vacuum) to 3.2 min (54 atoms, 36 k-points, cell with vacuum) on 16 vCPUs, summing to 10 min.", "Together these used 6.1 vCPU-hours.", "These runs were for 5 cuts of its faces together."]}}